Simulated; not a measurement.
{"formula": "MgRhPdGe", "space_group": "F-43m", "property": "optical response and colour of a metal", "method": {"name": "r²SCAN", "program": "dft", "known_error": "In our tests on 21 metals, its reflectance near 633 nm missed the measured one by 4 percentage points in the median, but by 19 to 28 in copper, TiN and AuAl₂, and in an earlier test by 38 in VN."}, "notes": ["The spectrum is that of independent particles, without local fields or spin–orbit coupling. The free electrons' damping isn't calculated, but taken as 0.1 eV. The transitions between bands are smeared by 0.1 eV, and their lifetimes, which would smooth peaks and dips, are left out.", "A reflectance is a flat surface's at normal incidence, and the colour is that of its mirror reflection in daylight. They and ε are means over polarisations. The film is free-standing and has that mean ε, and the sunlight is AM1.5G. The sphere is far smaller than the wavelength, and a value for a range is a mean over photon energy. The dip is the lowest clear local minimum from 390 to 750 nm, and its place is only rough.", "The lowest plasmon is taken as the first energy at which ε₁ rises through zero with an ε₂ under 2, or under 5 if that zero is sharp. The strongest peak of energy loss can lie far higher. Over 8 eV ε₁ often grazes zero, so the plasmon can be many eV wide, and another zero could have counted. Its energy hasn't been tested against measurement."], "structure": {"cell": {"a": 6.141}, "sites": [["Mg", "4a", 0, 0, 0], ["Rh", "4c", 0.25, 0.25, 0.25], ["Pd", "4d", 0.75, 0.75, 0.75], ["Ge", "4b", 0.5, 0.5, 0.5]], "relaxed_in": "r²SCAN", "starting_structure": "a calculated one from the Alexandria database"}, "values": {"unscreened_plasma_energy_of_free_electrons_eV": 5.76, "lowest_plasmon_eV": 17.6, "interband_onset_eV": null, "reflectance_percent": {"450 nm": 35, "550 nm": 36, "633 nm": 41, "650 nm": 42}, "permittivity_at_633_nm": {"ε1": -0.4, "ε2": 8.6}, "dip_in_reflectance": {"wavelength_nm": 440, "reflectance_percent": 34}, "interband_ε2": {"0.5 eV": 60, "0.75 eV": 25, "1 eV": 12, "1.25 eV": 9.3, "1.5 eV": 8.9, "2 eV": 8.1, "3 eV": 9.6, "5 eV": 7.8}, "plasmonic_quality_−ε1/ε2_at_633_nm": 0.05, "colour_CIELAB": {"L*": 67, "a*": 1, "b*": 2, "C*": 2}, "sunlight_absorbed_by_an_opaque_piece_percent": 42, "daylight_through_a_10_nm_film_percent": 44, "absorption_of_a_small_sphere_in_water_um2_per_um3": {"400 to 700 nm": 21, "700 to 1350 nm": 9.6}, "mean_interband_ε2_from_800_to_2500_nm": 19}, "ground_state": {"method": "r²SCAN", "program": "dft", "energy_above_hull_meV_per_atom": 104, "magnetic_order": "none"}, "notes_on_the_results": {"notes": ["The mean ε₁ first rises through zero at 2.01 eV, but with an ε₂ of 8.5 that is too damped to count as a plasmon. The lowest zero that is sharp, or has little loss, is the plasmon at 17.60 eV.", "Up to 8 eV, the mean ε₂ of the transitions between bands has local peaks of 12 at 3.4 eV, 8.4 at 5.4 eV and 8.2 at 6.4 eV. It is already over 1 at 0.3 eV, the lowest energy that is looked at, so no onset is given. A clear window, in which it stays under 1 just above the plasmon, is looked for only where the plasmon lies under 5 eV.", "Between 0.5 and 5 eV, a small sphere of it in water absorbs with its most prominent peak at 4.27 eV, where its cross-section for each volume is 53 μm² per μm³ and ε is 0.08 + 6.7i. The sphere's plasmon needs ε₁ near −3.5 and a small ε₂."]}, "run_times": {"this_property": ["r²SCAN single point with independent-particle optics (4 atoms, 1,024 k-points, 60 bands, k·p interpolation between the k-points): 38 s on 4 vCPUs (Intel Xeon)."]}}